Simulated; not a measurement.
{"formula": "Ba8Bi10O27", "space_group": "R-3", "property": "relaxed structure and formation energy", "method": {"name": "r²SCAN", "program": "dft", "known_error": "On oxides and halides in our tests, it missed measured formation enthalpies by 0.07 eV per atom and volumes by 1% on average. Its competing phases and elements may have used any of our builds. Put on one zero, their energies agreed within 0.13 meV per atom in nine of ten, but about one magnetic run in fifty ended in another state."}, "notes": ["The values with spin–orbit coupling rest on a further run, with no atom moved. All the others leave it out. In our tests on four compounds of Pb, formation energies lay 0.12 eV per atom below measured enthalpies on average without the coupling, and 0.03 below with it.", "The hull is built from a list of measured and predicted phases of these elements, in the same method. Most of those were relaxed by a learned potential and then loosely by DFT, which in a few left the potential's cell as it was.", "Without spin–orbit coupling, which lowers free atoms of Tl, Pb, Bi and Po, the cohesive energy is too high.", "The states at the Fermi level are averaged over about 0.1 eV.", "A label such as Ba1 counts that element's sites, in the structure's order.", "The formation energy is relative to bcc Ba, rhombohedral Bi and O₂ molecules.", "Our list of phases has no other structure of this formula, so none was compared.", "The relaxed crystal is itself among the listed phases, one from the Materials Project."], "caution": "Some of these results are doubtful; see the notes after them.", "values": {"formation_energy_eV_per_atom": -1.838, "energy_above_hull_meV_per_atom": 78, "cohesive_energy_eV_per_atom": 4.41, "band_gap_eV": 0.0, "states_at_fermi_level_per_eV_per_atom": 0.06, "unenhanced_sommerfeld_coefficient_mJ_per_K2_per_mol_of_atoms": 0.15, "density_g_per_cm3": 8.02, "volume_Å3_per_atom": 16.66, "magnetic_order": "none", "formation_energy_with_spin_orbit_eV_per_atom": -1.732, "band_gap_with_spin_orbit_eV": 0.0, "states_at_fermi_level_with_spin_orbit_per_eV_per_atom": 0.07, "dimensions_of_bonding": 3, "is_polar": false, "nearest_neighbours_Å": {"Bi–O": 2.15, "Ba–O": 2.75}, "neighbours": {"Ba1": "12 O (9 at 2.87 to 3.10 and 3 at 3.60 Å) [BaO₁₂ cuboctahedron]", "Ba2": "10 O at 2.75 to 3.23 Å [1 more O at 3.63 Å]", "Bi1": "6 O at 2.15 Å [BiO₆ octahedron]", "Bi2": "6 O at 2.51 Å", "Bi3": "6 O (3 at 2.28 and 3 at 2.35 Å) [BiO₆ octahedron, angles 75 to 100°]", "Bi4": "6 O at 2.16 to 2.24 Å [BiO₆ octahedron, angles 79 to 100°]", "O1 and O5": "2 Bi at 2.15 to 2.24 Å (171 to 180° apart) and 4 Ba at 2.90 to 3.20 Å", "O2": "3 Bi (1 at 2.17, 1 at 2.28 and 1 at 2.51 Å) and 1 Ba at 2.79 Å", "O3": "2 Bi at 2.20 and 2.35 Å (161° apart) and 4 Ba at 2.75 to 3.60 Å", "O4": "2 Bi at 2.16 and 2.24 Å (162° apart) and 3 Ba (1 at 2.83, 1 at 2.87 and 1 at 3.23 Å)"}, "shortest_distances_of_other_pairs_Å": {"Bi–Bi": 3.56, "Ba–Bi": 3.65}, "lowest_mixture_of_other_formulas": [{"formula": "BaBiO3", "space_group": "C2/m", "share_of_atoms": 0.889, "formation_energy_eV_per_atom": -1.995, "structure_is_from": "the Materials Project"}, {"formula": "Bi2O3", "space_group": "P2_1/c", "share_of_atoms": 0.111, "formation_energy_eV_per_atom": -1.284, "structure_is_from": "the Materials Project"}], "energy_above_that_mixture_meV_per_atom": 78}, "structure": {"cell": {"a": 10.747, "c": 22.489}, "sites": [["Ba", "6c", 0, 0, 0.1622], ["Ba", "18f", 0.0036, 0.341, 0.6074], ["Bi", "3a", 0, 0, 0], ["Bi", "3b", 0, 0, 0.5], ["Bi", "6c", 0, 0, 0.3418], ["Bi", "18f", 0.0006, 0.3311, 0.4443], ["O", "9d", 0.5, 0, 0.5], ["O", "18f", 0.0444, 0.8784, 0.5863], ["O", "18f", 0.0126, 0.8136, 0.2928], ["O", "18f", -0.0266, 0.4957, 0.1577], ["O", "18f", 0.0178, 0.1701, 0.0565]], "relaxed_in": "r²SCAN", "before_relaxation": {"source": "a calculated one from the Materials Project", "space_group": "R-3", "cell": {"a": 10.847, "c": 22.968}, "sites": [["Ba", "6c", 0, 0, 0.1651], ["Ba", "18f", 0.0044, 0.3246, 0.6069], ["Bi", "3a", 0, 0, 0], ["Bi", "3b", 0, 0, 0.5], ["Bi", "6c", 0, 0, 0.334], ["Bi", "18f", 0.0001, 0.3321, 0.4438], ["O", "9d", 0.5, 0, 0.5], ["O", "18f", 0.0046, 0.848, 0.6015], ["O", "18f", 0.0099, 0.8335, 0.2801], ["O", "18f", 0.0133, 0.5065, 0.1665], ["O", "18f", 0.0143, 0.1726, 0.0571]]}}, "notes_on_the_results": {"notes": ["DFT reaches this structure both by itself and after a learned potential has taken the relaxation's first steps. No distortion of lower symmetry was looked for, except any that an order of spins or orbitals brings, so the crystal may be unstable against one.", "The crystal's relaxation moved far from the starting structure.", "Through its 12 O, Ba1 shares faces with 6 Ba and 8 Bi, and corners with 9 Ba. Through its 10 O, Ba2 shares faces with 4 Ba and 4 Bi, edges with 1 Ba and 4 Bi, and corners with 9 Ba and 1 Bi. Through its 6 O, each Bi shares faces with 0 to 8 Ba and 0 to 2 Bi, edges with 0 to 6 Ba, and corners with 0 to 6 Ba and 6 to 7 Bi (Bi–O–Bi 107 to 180°).", "No moments survive from a start with parallel spins.", "It has no gap, as the valence and conduction bands overlap, by at least 0.24 eV.", "With spin–orbit coupling it has no gap, as the valence and conduction bands overlap by at least 0.22 eV. Without it there is none, as they overlap by at least 0.24 eV. The two overlaps come from different k-points, so a change in them needn't all be the coupling's.", "Its bands, in r²SCAN, touch or overlap only slightly, and that functional can close a real gap."]}, "run_times": {"relaxation_and_ground_state": ["The learned potential PET-MAD, first guess at the structure, which DFT may not use (45 atoms): 21 s on 4 vCPUs (AMD EPYC).", "r²SCAN single point, 5 runs (45 atoms): from 8 s (3×3×3 k-mesh, light settings) to 21 s (5×5×5 k-mesh) on 16 vCPUs (AMD EPYC), summing to 66 s.", "r²SCAN relaxation, 2 runs (45 atoms): 25 s (3×3×3 k-mesh, 9 steps) and 44 s (4×4×4 k-mesh, 10 steps) on 16 vCPUs (AMD EPYC).", "r²SCAN single point with band energies, 3 runs (45 atoms, 4×4×4 k-mesh): from 24 s (bands at 19 k-points) to 34 s (bands at 70 k-points) on 16 vCPUs (AMD EPYC), summing to 88 s.", "r²SCAN single point with density of states (45 atoms, 3×3×3 k-mesh, 6×6×6 k-mesh for the density of states): 31 s on 16 vCPUs (AMD EPYC).", "r²SCAN+SOC single point with density of states (45 atoms, 3×3×3 k-mesh, 6×6×6 k-mesh for the density of states): 81 s on 16 vCPUs (AMD EPYC).", "r²SCAN+SOC single point with band energies (45 atoms, 3×3×3 k-mesh, bands at 8 k-points): 37 s on 16 vCPUs (AMD EPYC).", "Together these used 1.7 vCPU-hours."]}}